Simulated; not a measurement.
{"formula": "Sr2RuO4", "space_group": "I4/mmm", "property": "the elastic constants, and the bulk, shear and Young's moduli", "method": {"name": "small strains, starting from the crystal as relaxed in BEEF-vdW", "program": "VASP 6.6.1", "run_in": "BEEF-vdW", "as_run": ["VASP strained the relaxed crystal, in BEEF-vdW."], "in_general": "The cell is strained slightly along each independent direction, its atoms are relaxed, and the elastic constants are read from the stresses, in the ground state's own method and magnetic order. The moduli are Hill's means for a dense polycrystal at 0 K. They say how a perfect crystal gives at first, and nothing of when it yields or breaks. Our DFT code, VASP or ABINIT gives the forces and stresses, and our own scripts fit the constants to them. Outside our DFT code they also relax the atoms, and they correct VASP's stress for its cutoff.", "caveats": ["The ground state's runs didn't search the filling of the open d or f shell, so a state of lower energy, perhaps with a gap, may have been missed."]}, "notes": ["VASP strained the relaxed crystal, in BEEF-vdW."], "values": {"bulk_modulus_in_GPa": 123, "shear_modulus_in_GPa": 64, "Young's_modulus_in_GPa": 164}, "structure": {"cell": {"a": 3.909, "c": 12.963}, "sites": [["Sr", "4e", 0, 0, 0.3525], ["Ru", "2a", 0, 0, 0], ["O", "4c", 0, 0.5, 0], ["O", "4e", 0, 0, 0.1626]], "relaxed_in": "BEEF-vdW", "starting_structure": "a measured one from the Crystallography Open Database"}, "notes_on_the_results": {"notes": ["Elastic constants in GPa (atoms relaxed under strains of about 2%, x along a and y in the plane of a and b, averaged over magnetic domains): C₁₁ = 227, C₁₂ = 83.9, C₁₃ = 69.2, C₃₃ = 212, C₄₄ = 60.1, C₆₆ = 54.9.", "A polycrystal, by Hill's mean: bulk modulus 123 GPa, shear modulus 64.1 GPa, Young's modulus 164 GPa, Poisson's ratio 0.28."]}, "run_times": {"this_calculation": ["The learned potential PET-OMat, finite-difference Hessian to precondition DFT's relaxation, 7 runs (28 atoms): 10 to 11 s each on 4 vCPUs (AMD EPYC), summing to 74 s.", "VASP, BEEF-vdW relaxation in a fixed cell for the elastic constants, 7 runs (28 atoms, 10×10×10 k-mesh, spin-polarised): from 1.9 h (2 steps) to 5.9 h (4 steps) on 32 vCPUs, summing to 31 h.", "Together these used 1002 vCPU-hours."]}}